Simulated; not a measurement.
{"formula": "TlAcW2O8", "space_group": "C2/c", "property": "relaxed structure and formation energy", "method": {"name": "r²SCAN", "program": "our DFT code", "known_error": "On oxides and halides in our tests, it missed measured formation enthalpies by 0.07 eV per atom and volumes by 1% on average."}, "notes": ["A learned potential took the relaxation's first steps, and DFT finished it. No distortion of lower symmetry was looked for, except any that an order of spins or orbitals brings, so the crystal may be unstable against one.", "The values with spin–orbit coupling rest on a further run, with no atom moved. All the others leave it out. In our tests on six compounds, our DFT code and VASP differed by 0.01 eV per atom on average in the coupling's effect on the formation energy.", "The hull is built from a list of measured and predicted phases of these elements, in the same method. Most of those were relaxed by a learned potential and then loosely by DFT, which in a few left the potential's cell as it was.", "In our tests the cohesive energies of 22 transition metals missed by 0.4 eV per atom on average, and a compound carries its elements' errors in proportion.", "Without spin–orbit coupling, which lowers free atoms of Tl, Pb, Bi and Po, the cohesive energy is too high.", "A label such as O1 counts that element's sites, in the structure's order.", "The formation energy is relative to hcp Tl, fcc Ac, bcc W and O₂ molecules.", "Our list of phases has no other structure of this formula, so none was compared.", "Actinium has no stable isotope, so this crystal is radioactive.", "In a wide-gap oxide of Ti, V, Nb, Ta, Mo or W, the gap in r²SCAN is typically 0 to 15% below the measured edge of absorption, by our tests.", "With spin–orbit coupling a gap in r²SCAN is usually too narrow, so it needn't be nearer the real one than the gap without."], "structure": {"cell": {"a": 11.241, "b": 10.957, "c": 7.771, "beta": 130.76}, "sites": [["Tl", "4e", 0, 0.2177, 0.25], ["Ac", "4e", 0, 0.7787, 0.25], ["W", "8f", 0.1873, 0.5001, 0.7315], ["O", "8f", 0.0252, 0.3966, 0.9813], ["O", "8f", 0.1423, 0.0746, 0.6886], ["O", "8f", 0.1814, 0.4342, 0.4356], ["O", "8f", 0.2408, 0.1526, 0.1468]], "relaxed_in": "r²SCAN", "before_relaxation": {"source": "a guess, made by putting other elements into another crystal's structure, and relaxing or resizing it with learned potentials", "space_group": "C2/c", "cell": {"a": 11.164, "b": 10.99, "c": 7.601, "beta": 130.66}, "sites": [["Tl", "4e", 0, 0.2177, 0.25], ["Ac", "4e", 0, 0.7775, 0.25], ["W", "8f", 0.1906, 0.4988, 0.7286], ["O", "8f", 0.0281, 0.3962, 0.9831], ["O", "8f", 0.1356, 0.0756, 0.6771], ["O", "8f", 0.1819, 0.4398, 0.4383], ["O", "8f", 0.2413, 0.1552, 0.1515]]}}, "values": {"formation_energy_eV_per_atom": -2.584, "energy_above_hull_meV_per_atom": 0, "cohesive_energy_eV_per_atom": 6.27, "band_gap_eV": 4.07, "gap_is_direct": false, "least_direct_gap_eV": 4.1, "density_g_per_cm3": 8.49, "volume_Å3_per_atom": 15.1, "magnetic_order": "none", "formation_energy_with_spin_orbit_eV_per_atom": -2.558, "band_gap_with_spin_orbit_eV": 3.91, "least_direct_gap_with_spin_orbit_eV": 3.96, "dimensions_of_bonding": 3, "is_polar": false, "nearest_neighbours_Å": {"W–O": 1.78, "Ac–O": 2.52, "Tl–O": 2.83}, "neighbours": {"Tl": "10 O at 2.83 to 3.36 Å [4 more O at 3.75 to 3.83 Å]", "Ac": "8 O (4 at 2.52, 2 at 2.55 and 2 at 2.83 Å)", "W": "6 O at 1.78 to 2.37 Å [WO₆ octahedron, uneven bonds, angles 72 to 103°]", "O1": "2 W at 1.94 and 2.14 Å (108° apart), 1 Ac at 2.52 Å and 1 Tl at 3.01 Å", "O2": "1 W at 1.78 Å, 1 Ac at 2.52 Å and 1 Tl at 3.08 Å", "O3": "2 W at 1.78 and 2.37 Å (138° apart) and 2 Tl at 2.83 and 3.18 Å", "O4": "1 W at 1.83 Å, 2 Ac at 2.55 and 2.83 Å and 1 Tl at 3.36 Å"}, "shortest_distances_of_other_pairs_Å": {"W–W": 3.3, "Ac–W": 3.77, "Tl–W": 3.8, "Tl–Ac": 3.89}, "lowest_mixture_of_other_formulas": [{"formula": "Ac2W2O9", "space_group": "P-1", "share_of_atoms": 0.542, "formation_energy_eV_per_atom": -3.066, "structure_is_by_analogy": true}, {"formula": "Tl2W2O7", "space_group": "P2_1/c", "share_of_atoms": 0.458, "formation_energy_eV_per_atom": -1.999, "structure_is_by_analogy": true}], "energy_above_that_mixture_meV_per_atom": -8}, "notes_on_the_results": {"notes": ["Through its 10 O, Tl shares faces with 2 Ac, edges with 2 Tl and 8 W, and corners with 2 Ac. Through its 8 O, Ac shares faces with 2 Tl, edges with 2 Ac and 2 W, and corners with 2 Tl and 6 W. Through its 6 O, W shares edges with 4 Tl, 1 Ac and 1 W, and corners with 3 Ac and 2 W (W–O–W 138°).", "The relaxed crystal is itself among the listed phases, one built by analogy with a form of TlPrW₂O₈.", "No moments survive from a start with parallel spins.", "The band gap is indirect, from a point near k = (0.16, 1, −0.06) to a point near k = (0.82, 0, −0.72). At their nearest, the two edges' k-points lie 0.23 Å⁻¹ apart. The least direct gap lies at a point near k = (0.77, 0, −0.73). Here k is in the reciprocal axes of the conventional cell."]}, "run_times": {"relaxation_and_ground_state": ["The learned potential PET-MAD, first guess at the structure, which DFT may not use (24 atoms): 10 s on 4 vCPUs (AMD EPYC).", "Our DFT code, r²SCAN single point, 2 runs (24 atoms): 25 s (16 k-points) and 93 s (3×3×3 k-mesh, spin-polarised) on 4 vCPUs (Intel Xeon).", "Our DFT code, r²SCAN single point (24 atoms, 5×5×5 k-mesh): 32 s on 16 vCPUs (Intel Xeon).", "Our DFT code, r²SCAN relaxation (24 atoms, 3×3×3 k-mesh, 12 steps): 1.9 min on 16 vCPUs (Intel Xeon).", "Our DFT code, r²SCAN single point with band energies, 3 runs (24 atoms, 3×3×3 k-mesh): from 13 s (bands at 27 k-points) to 27 s (bands at 76 k-points) on 16 vCPUs (Intel Xeon), summing to 63 s.", "Our DFT code, r²SCAN+SOC single point with band energies, 2 runs (24 atoms, 16 k-points): 2.6 min (bands at 15 k-points) and 34 min (with a search for the band edges over many further k-points) on 16 vCPUs (Intel Xeon).", "Together these used 11 vCPU-hours."]}}